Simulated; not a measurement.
{"formula": "YbAl2", "space_group": "Fd-3m", "property": "relaxed structure and ground state", "method": {"name": "RPBE", "program": "dft", "in_general": "The crystal is relaxed with density functional theory in a plane-wave PAW code, using RPBE, a GGA functional, with spin. DFT starts from a learned potential's guess (PET-MAD or PET-OMat) where that lies near the starting structure, and from the starting structure too where the guess goes far. A few collinear magnetic orders are tried wherever a moment survives, and the relaxation keeps the starting symmetry unless such an order lowers it. All this is at 0 K, for perfectly ordered crystals, without zero-point energy, spin–orbit coupling, a Hubbard U or long-range dispersion forces."}, "notes": ["Yb's 4f electrons are in the valence. Functionals often place such levels poorly, and we haven't tested RPBE on them."], "structure": {"origin_choice": 2, "cell": {"a": 7.963}, "sites": [["Yb", "8a", 0.125, 0.125, 0.125], ["Al", "16d", 0.5, 0.5, 0.5]], "relaxed_in": "RPBE", "starting_structure": "a calculated one from the Materials Project", "before_relaxation": {"space_group": "Fd-3m", "origin_choice": 2, "cell": {"a": 7.973}, "sites": [["Yb", "8a", 0.125, 0.125, 0.125], ["Al", "16d", 0.5, 0.5, 0.5]]}}, "values": {"volume_Å3_per_atom": 21.04, "density_g_per_cm3": 5.97, "formation_energy_eV_per_atom": -0.392, "band_gap_eV": 0.0, "magnetic_order": "none"}, "notes_on_the_results": {"notes": ["Relaxed YbAl₂: space group Fd-3m, 6 atoms in the primitive cell, 21.04 Å³ per atom, 5.97 g/cm³", "Neighbours: Yb has 12 Al at 3.30 Å and 4 Yb at 3.45 Å. Al has 6 Al at 2.82 Å and 6 Yb at 3.30 Å [icosahedron].", "Formation energy: −0.392 eV per atom, from fcc Yb (space group Fm-3m) and fcc Al (space group Fm-3m).", "Magnetism: no moments. No lower state came from starting with parallel or opposed spins.", "Band gap (RPBE): none, so it is a metal. The density of states at the Fermi level, averaged over about 0.1 eV, is 0.85 per eV per atom."]}, "run_times": {"this_calculation": ["RPBE single point, 12 runs: from 2 s (6 atoms, 7×7×7 k-mesh, light settings) to 41 s (12 atoms, 216 k-points, spin-polarised, light settings) on 4 vCPUs, summing to 2.9 min.", "RPBE relaxation (6 atoms, 7×7×7 k-mesh, 4 steps): 19 s on 4 vCPUs (Intel Xeon).", "RPBE single point with band energies (6 atoms, 7×7×7 k-mesh, bands at 72 k-points): 4 s on 4 vCPUs (AMD EPYC).", "Together these used 13 vCPU-minutes."]}}